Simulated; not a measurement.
{"formula": "RbCoRuF6", "space_group": "P-1", "property": "effective masses", "method": {"name": "r²SCAN+U without spin–orbit coupling or phonons, as the bare bands' conductivity masses, averaged over each edge's carriers at 300 K", "program": "The DFT code and BoltzTraP2 26.3.1"}, "notes": ["A carrier's mass is the harmonic mean over directions.", "The distance to the next band is the least at one k-point, among the states within 0.1 eV of the edge.", "A density-of-states mass is that of one band with both spins which would hold as many carriers.", "The moments are held in their order, which a real crystal may have lost at 300 K. Another order, even of nearly the same energy, can halve or double a heavy mass.", "Values are capped at 50 mₑ. A heavier mass is only rough, and the interpolation's noise can make it far too light.", "These masses can depend strongly on the U, and with the same U two codes differed by a quarter in one of our tests. Real carriers in such a crystal may hop as small polarons, which are left out.", "Coordinates of k are in the reciprocal axes of the conventional cell.", "The remaining notes are on the crystal's structure and ground state.", "r²SCAN+U can choose the wrong magnetic order, or give one to a crystal that really has none.", "With a U, an order of the d orbitals can distort a crystal far more than it really does."], "caution": "Some of these results are doubtful; see the notes after them.", "values": {"electron_mass_mₑ": "over 50", "electron_masses_by_direction_mₑ": {"at 18° from the normal to the bc plane": "over 50", "at 2° from [01−1]": "over 50", "along [111]": "over 50"}, "electron_density_of_states_mass_mₑ": 24, "effective_density_of_conduction_states_at_300_K_per_cm3": 2.9e+21, "conduction_bottom_at": "zone-boundary point k = (0, 0.5, 0)", "distance_to_the_next_conduction_band_of_its_spin_eV": 0.0, "distance_to_the_conduction_bottom_of_the_other_spin_eV": 0.98, "hole_mass_mₑ": 5.9, "hole_masses_by_direction_mₑ": {"along [01−1]": 2.2, "along [011]": 22, "normal to the bc plane": "over 50"}, "hole_density_of_states_mass_mₑ": 5.7, "effective_density_of_valence_states_at_300_K_per_cm3": 3.4e+20, "valence_top_at": "zone-boundary point k = (0, 0.5, 0.5)", "distance_to_the_next_valence_band_of_its_spin_eV": 0.24, "distance_to_the_valence_top_of_the_other_spin_eV": 0.39}, "structure": {"cell": {"a": 7.302, "b": 7.332, "c": 7.336, "alpha": 60.49, "beta": 60.74, "gamma": 60.54}, "sites": [["Rb", "2i", 0.3741, 0.3726, 0.3655], ["Co", "1a", 0, 0, 0], ["Co", "1d", 0.5, 0, 0], ["Ru", "1b", 0, 0, 0.5], ["Ru", "1c", 0, 0.5, 0], ["F", "2i", 0.0584, 0.6662, 0.099], ["F", "2i", 0.0629, 0.0961, 0.6654], ["F", "2i", 0.103, 0.6703, 0.671], ["F", "2i", 0.3212, 0.923, 0.9297], ["F", "2i", 0.321, 0.9295, 0.3296], ["F", "2i", 0.3215, 0.3302, 0.9326]], "relaxed_in": "r²SCAN+U (U = 2.3 eV on Co)", "starting_structure": "a calculated one from the Alexandria database"}, "ground_state": {"method": "r²SCAN+U", "program": "dft", "energy_above_hull_meV_per_atom": 52, "magnetic_order": "ferrimagnetic", "kind_of_order_is_decided_in_this_method": false}, "notes_on_the_results": {"notes": ["The conduction band comes within 0.02 eV of its bottom at the zone-boundary point k = (0, 0.5, 0.5) too.", "Electrons, whose edge lies at the zone-boundary point k = (0, 0.5, 0): 61 mₑ at 18° from the normal to the bc plane, 180 at 2° from [01−1] and 530 along [111], with a harmonic mean of 130. Their band comes within 0.02 eV of that edge at the zone-boundary point k = (0, 0.5, 0.5), where the gap counts as direct. Their density-of-states mass, that of one band with both spins which would hold as many carriers as all their valleys do, is 23.7 mₑ. At the edge's own wavevector, the next band of its spin lies 0.05 eV higher. Among the states within 0.1 eV of the edge, that vertical distance falls to zero. The other spin's edge lies about 0.98 eV higher.", "Holes, whose edge lies at the zone-boundary point k = (0, 0.5, 0.5): 2.16 mₑ along [01−1], 21.6 along [011] and 250 normal to the bc plane, with a harmonic mean of 5.85. Their density-of-states mass, that of one band with both spins which would hold as many carriers as all their valleys do, is 5.69 mₑ. At the edge's own wavevector, the next band of its spin lies 0.44 eV lower. Among the states within 0.1 eV of the edge, that vertical distance falls to about 0.24 eV. The other spin's edge lies about 0.39 eV lower.", "The gap of these bands, 0.67 eV, is well under HSE06's, 2.53, but HSE06 can overstate the gaps of such compounds, so either may be the nearer.", "The remaining notes are on the crystal's structure and ground state.", "The crystal's relaxation began in space group Imma with 18 atoms in the primitive cell, and didn't keep that symmetry.", "The magnetic order is undecided, since the lowest states are too close to rank with confidence.", "The gap depends on the order: in r²SCAN+U and on the same k-points, another state, with opposed spins and no net moment, has a gap that is 0.09 eV wider.", "The crystal has moments on Ru, which has no U, and in our tests on such compounds the gap in r²SCAN+U was typically a third of HSE06's.", "The ground state leaves out spin–orbit coupling, which is strong on Ru, and can change or remove the moments, and with them the order and any gap."], "on_the_method": {"known_error": "We have no test on magnets or on bands as narrow as its electrons' and holes', whose masses depend strongly on the functional and the U, and whose real carriers often hop as small polarons."}}, "run_times": {"this_property": ["r²SCAN+U single point with band energies, 6 runs (18 atoms, 144 k-points, spin-polarised): from 37 s (bands at 112 k-points) to 87 s (bands at 305 k-points) on 16 vCPUs, summing to 5.7 min.", "BoltzTraP2, band interpolation and Boltzmann transport (18 atoms, 7 bands, 471 irreducible k-points): 7 s on 4 vCPUs (AMD EPYC).", "Together these used 92 vCPU-minutes."]}}